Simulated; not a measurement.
{"formula": "Na2S2", "space_group": "P-62m", "property": "dielectric response", "method": {"name": "r²SCAN perturbation theory, at 0 K", "program": "dft", "known_error": "In our tests against measurements, in r²SCAN, electronic permittivities of main-group and closed-shell compounds were typically 4% too high (65 crystals), and static ones under 20 were 4% off (85, mostly measured at room temperature)."}, "notes": ["In our tests on crystals that have gaps under 1.5 eV and no Pb or Bi, the electronic permittivity was up to 40% off.", "The indices and the reflectance, at normal incidence, hold well below the gap and above the vibrations, and the polarisability is by Clausius and Mossotti's relation. A single permittivity is a mean over directions, and the single index and the reflectance follow from the mean electronic permittivity. The principal indices are listed lowest first, and the birefringence is their spread.", "Tensors have x along a and y in the plane of a and b, and a Born tensor is that of the atom at its site's listed position, with a row for each direction of the field. An element's sites are numbered in the structure's order.", "The listed frequencies are harmonic, at Γ and transverse, with each degenerate set given once. Stability away from Γ wasn't calculated.", "The static permittivity is for a cell that keeps its shape, so it leaves out any part from a piezoelectric strain.", "The remaining notes are on the crystal's structure and ground state.", "The gap in r²SCAN is typically 20 to 30% too narrow, by our tests."], "caution": "Some of these results are doubtful; see the notes after them.", "structure": {"cell": {"a": 7.587, "c": 5.364}, "sites": [["Na", "3f", 0.3102, 0, 0], ["Na", "3g", 0.644, 0, 0.5], ["S", "2e", 0, 0, 0.3016], ["S", "4h", "1/3", "2/3", 0.1999]], "relaxed_in": "r²SCAN", "starting_structure": "a calculated one from the Materials Project"}, "values": {"static_permittivity": 6.49, "electronic_permittivity": 3.48, "ionic_permittivity": 3.01, "refractive_index": 1.86, "principal_refractive_indices": [1.715, 1.715, 2.133], "birefringence": 0.418, "reflectance_below_the_gap": 0.091, "electronic_polarisability_Å3_per_formula_unit": 9.62, "static_permittivity_tensor": [[5.44, 0, 0], [0, 5.44, 0], [0, 0, 8.59]], "electronic_permittivity_tensor": [[2.94, 0, 0], [0, 2.94, 0], [0, 0, 4.55]], "born_charges_e": [{"site": "Na1", "mean": 1.01, "tensor": [[1.09, 0, 0], [0, 1.08, 0], [0, 0, 0.86]]}, {"site": "Na2", "mean": 1.11, "tensor": [[1.09, 0, 0], [0, 1.1, 0], [0, 0, 1.14]]}, {"site": "S1", "mean": -1.06, "tensor": [[-1.09, 0, 0], [0, -1.09, 0], [0, 0, -1.0]]}, {"site": "S2", "mean": -1.06, "tensor": [[-1.09, -0.01, 0], [0.01, -1.09, 0], [0, 0, -1.0]]}], "infrared_active_frequencies_cm-1": [81, 131, 138, 144, 163, 185, 185, 207, 212], "permittivity_that_each_adds": [0.01, 0.0, 0.0, 1.33, 0.34, 0.05, 0.0, 1.17, 0.1], "other_optical_frequencies_cm-1": [76, 87, 114, 125, 148, 149, 149, 164, 213, 215, 458, 459, 479], "highest_polar_longitudinal_frequency_cm-1": 273}, "measured": ["Measured on Na2S2 (P63/mmc): highest zone-centre phonon 450 cm⁻¹ (powder, Raman)."], "ground_state": {"method": "r²SCAN", "program": "dft", "energy_above_hull_meV_per_atom": 0, "magnetic_order": "none"}, "notes_on_the_results": {"notes": ["The k-mesh may be coarse for the vibrations. It wasn't refined further, since a small error in their forces would change the static permittivity by under 4%.", "Of the 3.01 that the ions add to the mean permittivity, 1.33 comes from the vibration at 144 cm⁻¹ (kinetic energy 59% Na and 41% S), 1.17 from that at 207 cm⁻¹ (64% Na and 36% S) and 0.34 from that at 163 cm⁻¹ (91% Na). The polar vibrations' mean frequency, weighted by what each adds and taken over inverse squares, is 167 cm⁻¹.", "The lowest optical vibration's kinetic energy is 100% S, and the highest one's 99% S."]}, "run_times": {"this_property": ["r²SCAN DFPT Γ-point phonons, permittivity and Born charges with their ground state (12 atoms, 80 k-points, 175-point k-mesh for the density and further k-points of its own for the field's response): 41 s on 16 vCPUs (AMD EPYC)."]}}